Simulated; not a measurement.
{"formula": "Sr3Rh4Sb4", "space_group": "I-43m", "property": "orbital make-up of the electronic states", "method": {"name": "r²SCAN, with Löwdin's projections of the states", "program": "our DFT code", "known_error": "In our tests on 61 crystals, our DFT code and VASP agreed within 0.05 eV on a centre and 1 point on a share nine times in ten, but another choice of orbitals often changes a share by 10 to 60% of itself, and typically moves a centre by 0.1 eV, or by 0.3 for an early metal's d and 0.7 for a metal's p."}, "notes": ["Our DFT code projects the states on free atoms' orbitals, made orthogonal by Löwdin's method, and our own script averages over energy, so counts and shares are approximate.", "A shell's centre is the mean energy of the middle 80% of its filled states, over all its element's atoms, and its marks are the means around their 10% and 90% points. Its count includes its share of the bonds, so a formally empty shell has one too.", "Energies are from the Fermi level, and states are counted down to −12 eV, or −17 for Sb 5s and Sb 5p. A shell may have gaps between its marks, so its centre is a mean and needn't be a level. Weight in a distant band can pull a mark far out, and the centre too.", "Densities of states are of both spins, and are converged to about 5%, except beside narrow peaks and in dips. Those at the Fermi level are averaged over about 0.1 eV, so beside a steep edge they take in its tail.", "The rest of the states lies in shells that aren't named, such as most elements' outer s, or in no orbital, as between the atoms. Most metals' empty p shells aren't projected on, so their neighbours' counts and shares take in part of that weight.", "The empty d shell of Sr is projected on for the shares, and not for the counts.", "The d shell of Sr is wide enough to take in part of the neighbours' states, so its weight at the Fermi level can be too high.", "These states are calculated without spin–orbit coupling, which would split Sb 5p.", "The remaining notes are on the crystal's structure and ground state.", "The magnetic orders were compared without spin–orbit coupling, which is strong on Rh, and can change which is lowest."], "caution": "The crystal's structure or ground state is in some doubt; see the notes after the results.", "values": {"filled_shells": {"Rh 4d": {"electrons_per_atom": 8.6, "centre_eV": -2.77, "lower_mark_eV": -4.7, "upper_mark_eV": -1.1}, "Sb 5s": {"electrons_per_atom": 1.6, "centre_eV": -10.26, "lower_mark_eV": -10.8, "upper_mark_eV": -6.8}, "Sb 5p": {"electrons_per_atom": 3.8, "centre_eV": -3.64, "lower_mark_eV": -5.2, "upper_mark_eV": -0.9}}, "states_at_the_fermi_level_per_eV_per_atom": 0.46, "mean_states_per_eV_per_atom_in_ranges_from_the_fermi_level": {"−1.5 to 0 eV": 0.53, "−0.3 to 0 eV": 0.44, "0 to 0.3 eV": 0.82, "0 to 1.5 eV": 0.57}, "shares_at_the_fermi_level_percent": {"Rh 4d": 51, "Sb 5p": 29, "Sr 4d": 15, "Sb 5s": 2, "the rest": 4}, "states_at_the_fermi_level_per_eV_per_atom_of_its_element": {"Sr 4d": 0.25, "Rh 4d": 0.65, "Sb 5s": 0.026, "Sb 5p": 0.36}}, "structure": {"cell": {"a": 8.12}, "sites": [["Sr", "6b", 0, 0.5, 0.5], ["Rh", "8c", 0.133, 0.133, 0.133], ["Sb", "8c", 0.3138, 0.3138, 0.3138]], "relaxed_in": "r²SCAN", "starting_structure": "a calculated one from the Alexandria database"}, "ground_state": {"method": "r²SCAN", "program": "our DFT code", "energy_above_hull_meV_per_atom": 45, "magnetic_order": "ferromagnetic", "kind_of_order_is_decided_in_this_method": false}, "notes_on_the_results": {"notes": ["Within 1.5 eV of the Fermi level the density of states, per eV and atom and averaged over about 0.1 eV, is highest (0.95) at +0.15 eV. It stays above half of that from +0.03 to +0.33 eV. Within 1.5 eV of the Fermi level it is lowest (0.35) at +0.50 eV.", "The remaining notes are on the crystal's structure and ground state.", "Another structure of this formula, one from Alexandria in space group Immm, lies 19 meV per atom below the crystal.", "The magnetic order is undecided, since the lowest states are too close to rank with confidence. DFT often gives a metal weak moments that the real one lacks, so this one's may not be real."]}, "run_times": {"this_property": ["Our DFT code, r²SCAN single point with density of states, 2 runs (11 atoms, 6×6×6 k-mesh, 12×12×12 k-mesh for the density of states, spin-polarised): 60 s to 2.0 min each on 16 vCPUs (Intel Xeon).", "Of these, the runs added for the analysis of the shells (methods run: r²SCAN) used 33 vCPU-minutes.", "Of these, the runs added for the analysis of the Fermi level (methods run: r²SCAN) used 16 vCPU-minutes.", "A calculation may also rest on runs that weren't added for it."]}}